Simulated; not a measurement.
{"material": "amorphous HfO₂", "defect": "interstitial N", "method": "These results are calculated by density functional theory, in the hybrid HSE06 unless a key names another functional. The film is modelled by 6 periodic cells, with no surface, which were chosen from 12 for a low energy and a wide gap. First the learned potential PET-MAD-S 1.6 quenched them from the melt at about 70 K/ps, with springs to keep hot anions from pairing. r²SCAN then aged each by keeping whichever of over 100 local disturbances lowered it, and r²SCAN+rVV10 relaxed it to zero stress. Plain r²SCAN then relaxed its atoms once more. Each site is a random hollow of a cell. The film only relaxes about the defect, and isn't melted or annealed with it, so an impurity that was there during growth may be bonded otherwise. The search can move the defect by a bond or more, and to another place at each charge. Our plane-wave PAW DFT code relaxed each charge at fixed volume and spin, first in r²SCAN (500 eV) from distorted starts and from the neighbouring charges' structures, and then in HSE06 (450 eV) from the best of those, at Γ. Spin–orbit coupling and zero-point motion are left out. Charged cells have Kumagai and Oba's correction, and vertical levels that of Gake et al., both in our own code, with the film's dielectric constants from perturbation theory in r²SCAN, at Γ in one to three of its cells.", "known_error": "In our tests, mostly on vacancies, H and main-group guests in oxides and nitrides, a site's thermodynamic level in HSE06 moved by 0.05 eV in VASP at the same structures (root mean square), by 0.2 in a cell four times as large, and by 0.2 with 60% more starts, which moved a mean of six sites by 0.1. Most hardly moved, and a few by 1 eV or more. Those starts moved HSE06's vertical levels by 0.4 eV, and formation energies in both HSE06 and r²SCAN by 0.2, apart from two sites in Si₃N₄. Where we compared them, HSE06's gaps of such cells lay from about 1.5 eV under measured ones (SiO₂ and AlN) to about 1 over (Nb₂O₅), so whether a level near an edge is in a real film's gap isn't settled.", "check_against_measurements": "In HSE06, eleven vertical levels in amorphous oxides were 0.9 eV from measured absorption, photoemission and detrapping energies (root mean square), which misses our bar of 0.6, though an absorption also has the attraction that these leave out. The error in a change was 1.2 eV, against 2.1 for predicting none. HSE06's thermodynamic levels in two silicate glasses failed against redox potentials in melts: under 80% of pairs were in order, and changes were worse than predicting none. A melt compensates each charge and these cells don't, and the errors follow the defect's charge, by about 1 eV for each unit.", "definitions": "A level is the Fermi level at which two relaxed charges are equal in energy, whatever barrier lies between them. A vertical level keeps the atoms of its first charge, and has no attraction between electron and hole. Each method's edges are its own highest filled and lowest empty levels of the same cell with nothing added. They can be tail states, and they and the film's own traps can lie on the miscoordinated atoms that a fast quench leaves. U is the level at which a charge gains an electron less that at which it loses one. It is given only at sites where every carrier is on or beside the defect, so its mean needn't be the difference of the mean levels. A carrier counts as spread if under about half of it lies in a sphere of 15 atoms' volume. So small a cell can't hold a shallow, hydrogen-like state. A state with no unpaired electron is spin-restricted. Each method has its own state of each charge, which is the lowest that it found, except that one with a spread carrier has to be 0.7 eV lower to count, and one with a carrier trapped elsewhere 0.5 eV. Charges that weren't tried can be lower, as the film itself can trap further carriers. A bond is any contact within 0.45 Å of the covalent radii's sum that no third atom bridges at over 80°. Formation energies have the Fermi level at the method's own valence edge, and exchange atoms with N₂ molecules. They leave out what the glass itself gained, where undoing the defect shows a gain. An atom's spin or share is that in its Voronoi cell.", "charges_tried": ["+1", "0", "−1", "−2", "−3"], "site": "6 of 6", "place_angstrom": [5.86, 4.18, 3.02], "the_host_cells_atoms_by_number_of_bonds_in_r2scan": {"Hf": {"5": 1, "6": 12, "7": 19, "8": 4}, "O": {"2": 3, "3": 42, "4": 25, "5": 2}}, "structure_before_relaxing_made_from_the_r2scan_host": {"lattice_angstrom": [[11.318, 0.218, -0.187], [0.216, 10.967, -0.018], [-0.187, -0.018, 10.689]], "positions_angstrom": {"Hf1": [10.1, 7.27, 6.88], "Hf2": [10.08, 7.34, -0.16], "Hf3": [4.22, 4.71, 1.27], "Hf4": [3.18, 8.56, 7.41], "Hf5": [4.3, 5.72, 5.97], "Hf6": [0.74, 1.91, 9.26], "Hf7": [3.31, 7.65, 10.53], "Hf8": [9.92, 6.94, 3.65], "Hf9": [4.31, 1.42, 3.61], "Hf10": [8.03, 4.73, 6.18], "Hf11": [7.99, 10.23, 10.1], "Hf12": [1.18, 5.61, 9.34], "Hf13": [7.8, 1.91, 4.42], "Hf14": [5.63, 3.45, 8.88], "Hf15": [8.94, 9.8, 5.06], "Hf16": [10.22, 3.78, 3.94], "Hf17": [-0.33, 9.79, 8.67], "Hf18": [8.78, 4.35, 9.51], "Hf19": [6.71, 10.39, 2.45], "Hf20": [6.57, 7.14, 8.35], "Hf21": [2.04, 3.28, 3.38], "Hf22": [1.45, 6.5, 2.17], "Hf23": [1.15, 5.49, 5.66], "Hf24": [7.9, 4.55, 2.11], "Hf25": [3.75, 8.6, 3.21], "Hf26": [6.62, 7.55, 4.53], "Hf27": [10.22, 2.08, 1.03], "Hf28": [1.9, 0.21, 1.03], "Hf29": [3.78, 1.9, 6.77], "Hf30": [4.54, -0.04, 9.56], "Hf31": [0.54, 1.5, 5.99], "Hf32": [6.94, 7.34, 1.05], "Hf33": [6.18, 10.42, 6.59], "Hf34": [1.08, 9.06, 5.13], "Hf35": [10.05, 9.96, 1.89], "Hf36": [8.76, 1.84, 7.6], "O37": [9.69, 5.17, 2.56], "O38": [3.11, 9.21, 5.15], "O39": [9.78, 5.43, 5.28], "O40": [1.72, 8.12, 3.36], "O41": [7.88, 0.41, 6.14], "O42": [3.01, 9.28, 1.21], "O43": [3.91, 9.16, 9.28], "O44": [-0.02, 0.03, 1.91], "O45": [1.46, 3.71, 9.03], "O46": [4.67, 6.93, 7.61], "O47": [5.22, 1.12, 5.49], "O48": [6.82, 5.11, 8.75], "O49": [8.09, 9.11, 1.48], "O50": [5.84, 8.35, 2.53], "O51": [0.67, 3.43, 5.29], "O52": [7.43, 2.56, 8.99], "O53": [6.85, 9.63, 4.55], "O54": [2.89, 4.73, 4.82], "O55": [10.83, 1.2, 7.48], "O56": [6.56, 8.44, 6.69], "O57": [8.64, 3.49, 0.59], "O58": [6.64, 10.46, 8.54], "O59": [4.18, 3.32, 2.84], "O60": [8.41, 6.46, 7.53], "O61": [6.31, 1.42, 3.07], "O62": [10.65, 7.96, 8.67], "O63": [4.65, 7.15, 4.48], "O64": [10.56, 7.67, 1.81], "O65": [8.84, 0.55, 0.82], "O66": [4.28, 10.51, 7.26], "O67": [7.81, 4.04, 4.18], "O68": [8.43, 6.07, 0.42], "O69": [6.09, 5.48, 1.71], "O70": [6.28, 10.68, 0.41], "O71": [13.85, 1.58, 2.38], "O72": [8.97, 2.56, 2.78], "O73": [8.68, 7.77, 5.19], "O74": [9.27, 3.87, 7.57], "O75": [4.69, 10.48, 3.01], "O76": [0.48, 5.53, 3.71], "O77": [0.31, 5.68, 7.47], "O78": [3.1, 5.57, 10.33], "O79": [8.67, 10.98, 3.39], "O80": [-0.68, 5.29, -0.74], "O81": [1.95, 1.55, 7.47], "O82": [4.43, 3.86, 7.11], "O83": [10.03, 2.55, 9.59], "O84": [2.17, 4.61, 1.87], "O85": [4.95, 3.51, 10.67], "O86": [4.87, 1.65, 8.45], "O87": [10.4, 9.15, 3.78], "O88": [9.76, 2.22, 5.3], "O89": [2.78, 1.97, 4.98], "O90": [3.51, 6.84, 1.9], "O91": [2.57, 6.8, 6.28], "O92": [0.65, 10.94, 4.84], "O93": [10.21, 9.42, -0.15], "O94": [1.0, 6.91, 0.3], "O95": [5.38, 7.29, 10.3], "O96": [8.98, 0.03, 8.69], "O97": [7.32, 2.83, 6.29], "O98": [11.37, 7.46, 5.24], "O99": [12.01, 2.19, 11.05], "O100": [2.2, 7.41, 8.86], "O101": [10.13, 9.39, 6.61], "O102": [0.15, 2.76, 2.81], "O103": [7.8, 8.15, 9.74], "O104": [3.03, 0.9, 10.38], "O105": [7.86, 6.76, 3.06], "O106": [1.33, 9.34, 7.2], "O107": [0.72, -0.22, 9.83], "O108": [6.39, 5.84, 5.77], "N109": [5.86, 4.18, 3.02]}}, "gap_in_hse06_ev": 5.61, "gap_in_r2scan_ev": 4.49, "levels": [{"charges": "+1/0", "above_valence_edge_in_hse06_ev": 3.02, "below_conduction_edge_in_hse06_ev": 2.59, "above_valence_edge_in_r2scan_ev": 2.2}, {"charges": "0/−1", "above_valence_edge_in_hse06_ev": 2.81, "below_conduction_edge_in_hse06_ev": 2.8, "above_valence_edge_in_r2scan_ev": 1.97}, {"charges": "−1/−2", "above_valence_edge_in_hse06_ev": 3.2, "below_conduction_edge_in_hse06_ev": 2.41, "above_valence_edge_in_r2scan_ev": 2.34}, {"charges": "−2/−3", "above_valence_edge_in_hse06_ev": 2.71, "below_conduction_edge_in_hse06_ev": 2.9, "above_valence_edge_in_r2scan_ev": 1.91}, {"charges": "+1/−1", "above_valence_edge_in_hse06_ev": 2.91, "below_conduction_edge_in_hse06_ev": 2.7, "above_valence_edge_in_r2scan_ev": 2.09}, {"charges": "−1/−3", "above_valence_edge_in_hse06_ev": 2.95, "below_conduction_edge_in_hse06_ev": 2.66, "above_valence_edge_in_r2scan_ev": 2.13}], "vertical_levels": [{"from_charge": "+1", "to_charge": "0", "above_valence_edge_in_hse06_ev": 4.38, "below_conduction_edge_in_hse06_ev": 1.23}, {"from_charge": "0", "to_charge": "+1", "above_valence_edge_in_hse06_ev": 1.38, "below_conduction_edge_in_hse06_ev": 4.23}, {"from_charge": "0", "to_charge": "−1", "above_valence_edge_in_hse06_ev": 4.73, "below_conduction_edge_in_hse06_ev": 0.89}, {"from_charge": "−1", "to_charge": "0", "above_valence_edge_in_hse06_ev": 0.77, "below_conduction_edge_in_hse06_ev": 4.85}, {"from_charge": "−2", "to_charge": "−1", "above_valence_edge_in_hse06_ev": 0.76, "below_conduction_edge_in_hse06_ev": 4.86}, {"from_charge": "−2", "to_charge": "−3", "above_valence_edge_in_hse06_ev": 4.7, "below_conduction_edge_in_hse06_ev": 0.91}, {"from_charge": "−3", "to_charge": "−2", "above_valence_edge_in_hse06_ev": 1.34, "below_conduction_edge_in_hse06_ev": 4.27}], "u_by_charge_in_hse06_ev": {"0": -0.21, "−1": 0.39, "−2": -0.49}, "states_in_hse06": [{"charge": "+1", "unpaired_electrons": 2, "carriers": "on or beside the defect", "lowest_of_the_charges_tried_at_fermi_levels": "below 2.91 eV", "formation_energy_in_hse06_ev": 0.29, "formation_energy_in_r2scan_ev": 0.85, "correction_included_in_hse06_ev": 0.1, "bonds_of_the_added_N": "O at 1.22, Hf at 2.55, Hf at 2.83 Å", "new_bonds_between_anions": ["O67–N109 at 1.22 Å"], "atoms_with_most_spin": [{"atom": "N109", "spin": 1.18}, {"atom": "O67", "spin": 0.59, "from_the_added_atom_angstrom": 1.2, "bonds": "N at 1.22, Hf at 2.43 Å"}], "other_minima": [{"uncorrected_energy_over_this_in_hse06_ev": 0.29, "unpaired_electrons": 0}, {"uncorrected_energy_over_this_in_hse06_ev": 0.63, "unpaired_electrons": 0}], "unpaired_electrons_tried_in_either_method": [0, 2], "starts": {"HSE06": 3, "r²SCAN": 35}, "largest_force_ev_per_angstrom": 0.038, "relaxed_positions_of_atoms_that_moved_over_0.15_angstrom": {"Hf6": [1.03, 1.84, 9.27], "Hf8": [9.72, 7.01, 3.67], "Hf9": [4.03, 1.47, 3.56], "Hf10": [8.03, 4.85, 6.63], "Hf13": [7.2, 1.82, 4.62], "Hf14": [5.79, 3.35, 9.01], "Hf15": [9.69, 10.71, 5.02], "Hf16": [10.07, 3.65, 4.19], "Hf18": [8.91, 4.29, 9.69], "Hf19": [6.52, 10.41, 2.44], "Hf21": [1.59, 3.13, 2.34], "Hf23": [1.26, 5.26, 5.7], "Hf24": [7.84, 4.76, 2.13], "Hf26": [6.72, 7.69, 4.73], "Hf27": [10.22, 1.93, 0.88], "Hf28": [1.87, -0.01, 0.98], "Hf29": [3.83, 2.45, 6.65], "Hf30": [4.48, -0.01, 9.41], "Hf31": [0.84, 1.43, 6.0], "Hf32": [6.89, 7.44, 0.95], "Hf34": [1.09, 8.85, 5.11], "Hf36": [8.91, 1.85, 7.66], "O37": [9.73, 5.17, 2.8], "O39": [9.51, 5.33, 5.35], "O43": [3.65, 9.27, 9.32], "O47": [5.25, 1.32, 5.5], "O48": [7.03, 5.04, 8.76], "O50": [5.71, 8.42, 2.3], "O51": [0.39, 3.33, 5.62], "O52": [7.58, 2.47, 9.1], "O53": [6.48, 9.69, 4.55], "O54": [2.99, 4.25, 5.83], "O55": [11.01, 1.2, 7.5], "O57": [8.78, 3.46, 0.85], "O59": [3.62, 3.31, 2.58], "O60": [8.56, 6.57, 7.73], "O61": [6.01, 1.43, 2.98], "O66": [4.36, 10.3, 7.26], "O67": [5.84, 4.51, 3.49], "O69": [6.11, 5.57, 1.31], "O71": [13.62, 1.38, 2.36], "O72": [8.13, 3.31, 3.6], "O74": [9.41, 3.87, 7.75], "O75": [4.49, 10.51, 3.0], "O76": [1.08, 4.98, 3.59], "O78": [3.3, 5.6, 10.17], "O79": [8.44, 11.14, 3.48], "O81": [2.17, 1.63, 7.51], "O82": [4.87, 4.1, 7.36], "O84": [1.89, 4.66, 1.14], "O85": [4.98, 3.38, 10.75], "O86": [4.8, 1.73, 8.32], "O88": [9.72, 1.83, 5.25], "O89": [2.67, 1.73, 5.05], "O91": [2.58, 6.8, 6.08], "O92": [0.46, 10.77, 4.95], "O94": [1.07, 7.04, 0.25], "O95": [5.38, 7.45, 10.14], "O97": [7.49, 2.95, 6.36], "O98": [11.35, 7.2, 5.01], "O99": [12.08, 2.32, 11.17], "O101": [10.22, 9.4, 6.48], "O102": [-0.35, 2.53, 2.84], "O104": [2.85, 0.92, 10.25], "O107": [0.59, -0.21, 9.92], "O108": [6.5, 6.01, 6.03], "N109": [5.58, 3.79, 4.44]}}, {"charge": "0", "unpaired_electrons": 1, "carriers": "on or beside the defect", "formation_energy_in_hse06_ev": 3.31, "formation_energy_in_r2scan_ev": 3.05, "bonds_of_the_added_N": "O at 1.34, Hf at 2.29, Hf at 2.56 Å", "new_bonds_between_anions": ["O67–N109 at 1.34 Å"], "atoms_with_most_spin": [{"atom": "N109", "spin": 0.69}, {"atom": "O67", "spin": 0.21, "from_the_added_atom_angstrom": 1.3, "bonds": "N at 1.34, Hf at 2.21, Hf at 2.66 Å"}], "unpaired_electrons_tried_in_either_method": [1, 3], "starts": {"HSE06": 1, "r²SCAN": 31}, "largest_force_ev_per_angstrom": 0.039, "relaxed_positions_of_atoms_that_moved_over_0.15_angstrom": {"Hf5": [4.46, 5.65, 5.98], "Hf6": [1.01, 1.83, 9.3], "Hf8": [9.74, 7.01, 3.68], "Hf9": [3.98, 1.43, 3.59], "Hf10": [8.1, 4.88, 6.66], "Hf13": [7.0, 2.07, 4.71], "Hf14": [5.78, 3.35, 9.04], "Hf15": [9.65, 10.76, 5.0], "Hf16": [10.1, 3.67, 4.19], "Hf18": [8.9, 4.33, 9.74], "Hf19": [6.52, 10.41, 2.45], "Hf21": [1.58, 3.13, 2.35], "Hf23": [1.28, 5.27, 5.73], "Hf24": [7.78, 4.77, 2.21], "Hf26": [6.75, 7.7, 4.76], "Hf27": [10.19, 1.94, 0.9], "Hf28": [1.85, -0.04, 0.99], "Hf29": [3.76, 2.44, 6.7], "Hf30": [4.45, -0.03, 9.4], "Hf31": [0.78, 1.43, 6.02], "Hf32": [6.89, 7.46, 0.9], "Hf34": [1.07, 8.87, 5.09], "Hf36": [8.9, 1.88, 7.7], "O37": [9.71, 5.17, 2.82], "O39": [9.57, 5.34, 5.37], "O41": [7.79, 0.53, 6.15], "O43": [3.6, 9.25, 9.29], "O47": [5.16, 1.36, 5.54], "O48": [7.03, 5.04, 8.78], "O50": [5.69, 8.44, 2.25], "O51": [0.4, 3.35, 5.65], "O52": [7.58, 2.48, 9.15], "O53": [6.51, 9.69, 4.54], "O54": [2.97, 4.2, 5.84], "O55": [10.99, 1.19, 7.55], "O56": [6.71, 8.51, 6.79], "O57": [8.77, 3.49, 0.89], "O59": [3.6, 3.28, 2.64], "O60": [8.61, 6.57, 7.76], "O61": [5.99, 1.41, 3.04], "O63": [4.82, 7.12, 4.47], "O66": [4.37, 10.26, 7.24], "O67": [5.9, 4.51, 3.34], "O69": [6.14, 5.61, 1.24], "O71": [13.6, 1.36, 2.36], "O72": [8.17, 3.32, 3.66], "O74": [9.43, 3.88, 7.8], "O75": [4.48, 10.48, 3.03], "O76": [1.05, 4.98, 3.61], "O78": [3.33, 5.57, 10.26], "O80": [-0.56, 5.28, -0.64], "O81": [2.13, 1.58, 7.54], "O82": [4.84, 4.09, 7.4], "O84": [1.87, 4.65, 1.15], "O85": [4.99, 3.38, 10.8], "O86": [4.76, 1.73, 8.36], "O88": [9.79, 1.86, 5.31], "O89": [2.62, 1.7, 5.08], "O90": [3.45, 6.7, 1.94], "O91": [2.64, 6.73, 6.03], "O92": [0.44, 10.79, 4.95], "O94": [1.11, 7.05, 0.25], "O95": [5.37, 7.47, 10.1], "O97": [7.45, 3.0, 6.49], "O98": [11.37, 7.22, 5.04], "O99": [12.07, 2.32, 11.18], "O100": [2.28, 7.25, 8.77], "O102": [-0.35, 2.52, 2.86], "O104": [2.83, 0.89, 10.28], "O107": [0.58, -0.22, 9.93], "O108": [6.56, 6.04, 6.08], "N109": [5.68, 3.93, 4.53]}}, {"charge": "−1", "unpaired_electrons": 0, "carriers": "on or beside the defect", "lowest_of_the_charges_tried_at_fermi_levels": "above 2.91 eV and below 2.95 eV", "formation_energy_in_hse06_ev": 6.12, "formation_energy_in_r2scan_ev": 5.02, "correction_included_in_hse06_ev": 0.01, "bonds_of_the_added_N": "O at 1.51, Hf at 2.08, Hf at 2.17 Å", "new_bonds_between_anions": ["O67–N109 at 1.51 Å"], "other_minima": [{"uncorrected_energy_over_this_in_hse06_ev": 0.22, "unpaired_electrons": 0}], "unpaired_electrons_tried_in_either_method": [0, 2], "starts": {"HSE06": 2, "r²SCAN": 33}, "largest_force_ev_per_angstrom": 0.036, "relaxed_positions_of_atoms_that_moved_over_0.15_angstrom": {"Hf5": [4.38, 5.77, 6.08], "Hf6": [0.91, 1.87, 9.34], "Hf8": [9.75, 6.94, 3.69], "Hf9": [4.08, 1.42, 3.58], "Hf10": [8.07, 4.81, 6.55], "Hf13": [7.27, 2.11, 4.52], "Hf14": [5.81, 3.34, 8.95], "Hf15": [9.63, 10.69, 5.02], "Hf16": [10.04, 3.62, 4.19], "Hf18": [8.92, 4.32, 9.66], "Hf19": [6.54, 10.35, 2.44], "Hf21": [1.66, 3.1, 2.37], "Hf23": [1.24, 5.24, 5.7], "Hf24": [7.77, 4.59, 2.32], "Hf26": [6.74, 7.66, 4.77], "Hf27": [10.05, 2.04, 1.09], "Hf28": [1.8, -0.01, 0.99], "Hf29": [3.78, 2.45, 6.65], "Hf30": [4.45, 0.03, 9.42], "Hf31": [0.83, 1.42, 6.04], "Hf34": [1.05, 8.89, 5.09], "O37": [9.72, 5.11, 2.81], "O39": [9.8, 5.38, 5.43], "O43": [3.74, 9.25, 9.3], "O47": [5.2, 1.44, 5.46], "O48": [7.02, 5.02, 8.74], "O50": [5.69, 8.39, 2.28], "O51": [0.4, 3.29, 5.62], "O52": [7.56, 2.42, 9.14], "O53": [6.46, 9.63, 4.55], "O54": [3.01, 4.24, 5.72], "O56": [6.68, 8.52, 6.8], "O57": [8.66, 3.56, 0.75], "O59": [3.74, 3.32, 2.66], "O60": [8.6, 6.51, 7.71], "O61": [6.06, 1.34, 3.02], "O66": [4.33, 10.34, 7.22], "O67": [7.81, 4.34, 4.51], "O69": [6.08, 5.49, 1.48], "O71": [13.7, 1.37, 2.32], "O72": [8.63, 2.64, 2.98], "O74": [9.4, 3.81, 7.71], "O75": [4.51, 10.47, 3.04], "O76": [1.08, 5.03, 3.61], "O78": [3.28, 5.61, 10.17], "O79": [8.52, 10.85, 3.36], "O81": [2.12, 1.66, 7.56], "O82": [4.8, 4.12, 7.35], "O83": [10.12, 2.51, 9.76], "O84": [1.95, 4.65, 1.19], "O86": [4.76, 1.74, 8.3], "O88": [9.55, 1.87, 5.31], "O89": [2.64, 1.67, 5.06], "O91": [2.59, 6.76, 6.11], "O92": [0.38, 10.82, 4.97], "O94": [1.08, 7.04, 0.26], "O97": [7.32, 2.91, 6.53], "O98": [11.41, 7.25, 5.05], "O99": [12.03, 2.32, 11.24], "O102": [-0.17, 2.53, 2.98], "O104": [2.81, 0.91, 10.28], "O107": [0.58, -0.22, 9.91], "O108": [6.49, 6.05, 6.17], "N109": [6.47, 3.94, 3.93]}}, {"charge": "−2", "unpaired_electrons": 1, "carriers": "on or beside the defect", "formation_energy_in_hse06_ev": 9.31, "formation_energy_in_r2scan_ev": 7.37, "correction_included_in_hse06_ev": 0.1, "bonds_of_the_added_N": "Hf at 2.06, Hf at 2.21 Å", "atoms_with_most_spin": [{"atom": "N109", "spin": 0.85}], "other_minima": [{"uncorrected_energy_over_this_in_hse06_ev": 0.2, "unpaired_electrons": 1}], "unpaired_electrons_tried_in_either_method": [1], "starts": {"HSE06": 2, "r²SCAN": 34}, "largest_force_ev_per_angstrom": 0.04, "relaxed_positions_of_atoms_that_moved_over_0.15_angstrom": {"Hf1": [10.18, 7.41, 6.79], "Hf6": [0.99, 1.88, 9.39], "Hf9": [4.07, 1.32, 3.63], "Hf10": [8.16, 4.84, 6.65], "Hf13": [7.02, 2.33, 4.64], "Hf14": [5.84, 3.34, 8.9], "Hf15": [9.68, 10.76, 4.99], "Hf16": [10.03, 3.68, 4.26], "Hf18": [8.89, 4.29, 9.83], "Hf21": [1.66, 2.86, 2.4], "Hf24": [7.57, 4.59, 2.58], "Hf25": [3.86, 8.5, 3.22], "Hf26": [6.83, 7.66, 4.79], "Hf27": [9.69, 2.05, 1.32], "Hf28": [1.79, -0.06, 1.0], "Hf29": [3.74, 2.5, 6.64], "Hf30": [4.49, 0.01, 9.37], "Hf31": [0.74, 1.52, 6.11], "Hf35": [9.93, 9.83, 1.9], "O37": [9.58, 5.06, 2.84], "O39": [9.96, 5.47, 5.49], "O44": [-0.21, 0.03, 1.82], "O46": [4.69, 7.07, 7.55], "O47": [5.16, 1.43, 5.5], "O48": [7.06, 5.03, 8.72], "O50": [5.72, 8.39, 2.21], "O51": [0.48, 3.39, 5.54], "O52": [7.61, 2.42, 9.22], "O53": [6.47, 9.61, 4.53], "O54": [2.98, 4.3, 5.65], "O55": [10.96, 1.33, 7.68], "O56": [6.75, 8.53, 6.79], "O57": [8.34, 3.59, 0.9], "O58": [6.63, 10.64, 8.49], "O59": [3.75, 3.06, 2.54], "O60": [8.62, 6.58, 7.69], "O61": [6.08, 1.27, 3.09], "O63": [4.86, 7.09, 4.46], "O65": [8.56, 0.49, 0.91], "O66": [4.37, 10.33, 7.22], "O67": [8.04, 4.2, 4.73], "O68": [8.54, 6.14, 0.32], "O69": [6.05, 5.48, 1.52], "O70": [6.16, 10.68, 0.3], "O71": [13.61, 1.13, 2.5], "O72": [8.54, 2.55, 3.13], "O74": [9.42, 3.77, 7.83], "O75": [4.56, 10.43, 2.96], "O77": [0.42, 5.79, 7.5], "O79": [8.58, 10.69, 3.33], "O81": [2.11, 1.73, 7.59], "O82": [4.76, 4.16, 7.35], "O83": [10.14, 2.67, 10.19], "O84": [2.0, 4.64, 1.57], "O86": [4.75, 1.76, 8.28], "O87": [10.56, 9.23, 3.76], "O88": [9.79, 1.89, 5.46], "O89": [2.61, 1.71, 5.08], "O91": [2.64, 6.79, 6.1], "O92": [0.44, 10.9, 4.99], "O95": [5.43, 7.23, 10.15], "O97": [7.22, 2.95, 6.7], "O99": [12.39, 2.27, 11.22], "O101": [10.12, 9.54, 6.53], "O102": [-0.25, 2.57, 2.95], "O104": [2.86, 0.81, 10.26], "O107": [0.6, -0.22, 9.93], "O108": [6.55, 6.04, 6.16], "N109": [5.93, 3.91, 3.9]}}, {"charge": "−3", "unpaired_electrons": 0, "lowest_of_the_charges_tried_at_fermi_levels": "above 2.95 eV", "formation_energy_in_hse06_ev": 12.02, "formation_energy_in_r2scan_ev": 9.28, "correction_included_in_hse06_ev": 0.48, "bonds_of_the_added_N": "Hf at 1.93, Hf at 2.19, Hf at 2.19, Hf at 2.73 Å", "other_minima": [{"uncorrected_energy_over_this_in_hse06_ev": 0.1, "unpaired_electrons": 0}], "unpaired_electrons_tried_in_either_method": [0], "starts": {"HSE06": 2, "r²SCAN": 16}, "largest_force_ev_per_angstrom": 0.037, "relaxed_positions_of_atoms_that_moved_over_0.15_angstrom": {"Hf2": [10.27, 7.39, -0.15], "Hf3": [4.58, 4.64, 1.33], "Hf5": [4.34, 5.56, 5.98], "Hf6": [1.02, 1.78, 9.23], "Hf8": [9.79, 7.03, 3.72], "Hf9": [3.9, 1.47, 3.58], "Hf10": [8.18, 4.82, 6.35], "Hf11": [7.87, 10.31, 10.03], "Hf12": [1.33, 5.47, 9.52], "Hf13": [6.42, 2.8, 4.49], "Hf14": [5.83, 3.34, 8.98], "Hf15": [9.61, 10.84, 4.95], "Hf16": [10.16, 3.7, 4.18], "Hf17": [-0.34, 9.84, 8.5], "Hf18": [8.92, 4.36, 9.59], "Hf19": [6.47, 10.44, 2.47], "Hf21": [1.5, 3.19, 2.24], "Hf23": [1.14, 5.31, 5.82], "Hf24": [7.85, 4.93, 2.13], "Hf26": [6.74, 7.66, 4.8], "Hf27": [10.17, 1.98, 0.79], "Hf28": [1.82, -0.04, 0.97], "Hf29": [3.85, 2.56, 6.6], "Hf30": [4.44, -0.04, 9.31], "Hf31": [0.8, 1.45, 6.0], "Hf32": [6.89, 7.61, 0.77], "Hf33": [6.26, 10.49, 6.45], "Hf35": [9.87, 9.96, 1.89], "O37": [9.81, 5.22, 2.8], "O39": [9.97, 5.43, 5.4], "O43": [3.54, 9.24, 9.32], "O44": [-0.12, -0.04, 1.77], "O46": [4.71, 7.04, 7.45], "O48": [7.02, 5.07, 8.95], "O49": [7.95, 9.27, 1.41], "O50": [5.62, 8.49, 2.13], "O51": [0.43, 3.34, 5.59], "O52": [7.63, 2.47, 9.11], "O53": [6.56, 9.64, 4.47], "O54": [2.7, 4.28, 6.36], "O56": [6.73, 8.5, 6.75], "O57": [8.83, 3.6, 0.82], "O58": [6.62, 10.69, 8.48], "O59": [3.5, 3.3, 2.44], "O60": [8.59, 6.44, 7.67], "O61": [5.91, 1.39, 3.05], "O62": [10.59, 8.11, 8.64], "O63": [4.83, 7.09, 4.43], "O65": [8.72, 0.63, 0.75], "O66": [4.44, 10.16, 7.27], "O67": [6.26, 3.9, 2.68], "O68": [8.59, 6.29, 0.45], "O69": [6.21, 5.8, 1.23], "O70": [6.11, 10.72, 0.27], "O71": [13.54, 1.37, 2.34], "O72": [8.13, 4.03, 4.29], "O73": [8.72, 7.62, 5.31], "O75": [4.43, 10.49, 3.06], "O76": [1.14, 4.98, 3.62], "O77": [0.37, 5.81, 7.59], "O78": [3.3, 5.5, 10.46], "O79": [8.58, 11.0, 3.25], "O81": [2.13, 1.55, 7.5], "O82": [4.8, 4.23, 7.56], "O84": [1.39, 4.71, 1.03], "O85": [5.05, 3.35, 10.73], "O86": [4.75, 1.75, 8.29], "O88": [9.81, 1.91, 5.22], "O89": [2.58, 1.75, 5.05], "O90": [3.42, 6.66, 2.01], "O91": [2.6, 6.76, 5.97], "O92": [0.44, 10.82, 4.91], "O93": [10.01, 9.4, -0.08], "O94": [1.11, 7.12, 0.26], "O95": [5.32, 7.43, 10.02], "O97": [7.29, 3.0, 6.47], "O98": [11.4, 7.34, 5.08], "O100": [2.36, 7.15, 8.8], "O101": [10.2, 9.46, 6.42], "O102": [-0.41, 2.54, 2.79], "O103": [7.62, 8.28, 9.61], "O104": [2.82, 0.87, 10.24], "O107": [0.55, -0.25, 9.9], "O108": [6.53, 5.93, 6.06], "N109": [4.75, 3.68, 4.94]}}]}